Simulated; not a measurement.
{"property": "hyperfine couplings of a paramagnetic defect, as ESR and ENDOR would see them", "host": "bixbyite In₂O₃", "formula": "In2O3", "defect": "Ga on a site of In next to Ga on a site of In", "symbol": "Ga_In–Ga_In", "charge": 1, "spin_S": "1/2", "lies_on": "site 1 of In's 2 kinds (6 O at a mean 2.18 Å in the crystal) and site 2 of In's 2 kinds (6 O at a mean 2.19 Å in the crystal)", "method": "Every coupling is calculated by DFT, and not measured, in the plane-wave PAW program VASP 6.6.1 (a patched build), with the tensors as in Szász, Hornos, Marsman and Gali (Phys. Rev. B 88, 075202). Each is under its method's name: the screened hybrid HSE06; DD-PBE0, an unscreened hybrid with a share of 1/ε∞ = 0.232 of exact exchange (with ε∞ from r²SCAN in our DFT code); the meta-GGA r²SCAN; or the GGA PBEsol. With less exact exchange a trapped carrier tends to spread further. The cell has 160 sites, on r²SCAN's lattice from our DFT code, with the Γ point alone, a cutoff of 405 eV and the PAW files Ga_d_GW, In_d and O. The starting structure and the spin came from an earlier search over sites, shapes and spins, in r²SCAN and HSE06 in our DFT code. HSE06 relaxed it at that spin, aiming at forces under 0.05 eV/Å. Each method was then made self-consistent at that one structure and spin, from HSE06's orbitals. The contact term includes VASP's perturbative term for the core's polarisation at O, which VASP finds with a GGA's potential in every method. It leaves out the frozen core's polarisation at Ga and In. The calculation is scalar-relativistic, with no spin–orbit coupling, and so has no g shift and no orbital term. It has no vibrations either. Nuclear spins, moments and abundances are from EasySpin's table, after Stone (IAEA INDC(NDS)-0658 and 0650).", "lab_check": "For nuclei other than transition-metal guests' own, the method passed its check against 73 measured couplings of 45 centres: HSE06's median error in a coupling's size was 7%, with 65 within 30%. DD-PBE0's was 7%, r²SCAN's 10% and PBEsol's 19%. HSE06's median error in 16 measured quadrupole couplings' sizes was 8%, and 58 of 71 centres had the point group of their source's model. Signs weren't checked, and many of the measured values were read from abstracts or from others' tables. Another 8 measured centres have no finished calculation.", "known_error": "In tests in HSE06 on a few centres, the largest coupling of the atom with the most spin changed by up to 7% in a cell twice as large (5 centres, in SiC, AlN, Si₃N₄ and HfO₂), by up to 3% with a higher cutoff and finer grids (9 centres), and by under 1% when relaxed further (10). In the first two of those tests, weaker couplings changed by up to 11% and 6%. All of those were at the Γ point. For five more centres in smaller cells of InGaZnO₄, In₂O₃ and ZnO, three of them at a mean-value point, the higher cutoff and finer grids changed none by over 4%. In narrower gaps the spin reaches further, and the errors are larger: for Se⁺ in Si, in PBEsol, 512 sites on a mesh changed the nearest Si's coupling by about 20%, and a weaker one by over a factor of two. Each PAW file was tested on a few small radicals or free ions, against all-electron X2C in PySCF in the same functional, with the coupling's operator by our own code. Each isotope below has VASP's error in a for the worst test with s-like spin, and for the worst with pure p or d spin, whose a comes from polarisation alone, where there was such a test. Those errors are percentages of the all-electron HSE06 value, and a positive one lies on the side away from zero. With p or d spin, much of r²SCAN's and PBEsol's difference from HSE06 in a is this error in the core's treatment, so b and the atoms' spins compare the functionals more fairly. The field gradients weren't tested in that way. Quadrupole couplings of B, Zn, Ga, Ge and In may be somewhat off. Searching 61 defects again, with three times the random moves, found a lower state at 7 of their 183 stable charges (4%).", "definitions": "Couplings are for H = S·A·I, with the state's whole spin S, and include the sign of the isotope's magnetic moment. The isotropic part a is the contact term. The axial part b is half of the dipolar principal value of largest size, so an axial tensor has a + 2b along its axis and a − b across it. At g = 2, 28.0 MHz splits a line by 1 mT. Vzz is the electric field gradient's principal value of largest size, and η is |Vxx − Vyy|/|Vzz|. In the methods other than HSE06, b and Vzz are from the principal values whose axes lie nearest to HSE06's. An atom's spin is the net spin, in electrons, of all the space that is nearer to it than to any other atom, so a vacancy's is shared among its neighbours. The parts by angular momentum are those within its PAW sphere, which misses much of a diffuse orbital and can take in some of a neighbour's. Places are in Å from the defect's middle. They and the axes are in the Cartesian frame of the primitive cell below. A small v is a vacancy.", "structure_in_HSE06": {"in_words": "One Ga lies on a 6-fold site of In, with 6 O at 1.97 to 2.09 Å. One Ga lies on a 6-fold site of In, with 5 O at 1.90 to 2.06 Å. Those two atoms are 3.56 Å apart.", "atoms_as_element_x_y_z_spin": ["Ga -1.16 -0.05 1.35 -0.01", "Ga 1.16 0.05 -1.35 -0.01", "O 2.58 0.87 -2.33 0.00", "O 2.38 -1.00 -0.22 0.01", "O -1.98 1.26 2.57 0.00", "O 0.39 -1.34 -2.56 0.01", "O -2.47 -1.37 2.18 0.01", "O -2.41 0.78 -0.04 0.00", "O 0.17 -0.94 2.61 0.00", "O 0.29 0.98 0.25 0.06", "O -0.07 1.30 -2.41 0.00", "O -0.47 -1.59 0.13 0.84"]}, "spin_on_all_atoms_by_element": {"HSE06": {"Ga": -0.01, "In": -0.02, "O": 1.03}, "DD-PBE0": {"Ga": -0.01, "In": -0.02, "O": 1.03}, "r²SCAN": {"Ga": -0.01, "In": -0.02, "O": 1.03}, "PBEsol": {"Ga": -0.01, "In": -0.01, "O": 1.02}}, "isotopes": {"⁶⁹Ga": {"I": "3/2", "γ/2π_MHz/T": 10.248, "Q_barn": 0.171, "natural_abundance_percent": 60.108, "tests_on_radicals": {"with s-like spin": {"all_electron_a_in_HSE06_MHz": 1783, "VASP's_error_percent": {"HSE06": -1, "r²SCAN": -3, "PBEsol": 0}}, "with pure p spin": {"all_electron_a_in_HSE06_MHz": -310, "VASP's_error_percent": {"HSE06": 22, "r²SCAN": 31, "PBEsol": 5}}, "VASP's_error_in_b_in_HSE06_percent": -2}}, "¹⁷O": {"I": "5/2", "γ/2π_MHz/T": -5.774, "Q_barn": -0.0256, "natural_abundance_percent": 0.038, "tests_on_radicals": {"with s-like spin": {"all_electron_a_in_HSE06_MHz": -275, "VASP's_error_percent": {"HSE06": 3, "r²SCAN": 15, "PBEsol": 6}}, "with pure p spin": {"all_electron_a_in_HSE06_MHz": -58.8, "VASP's_error_percent": {"HSE06": 5, "r²SCAN": 69, "PBEsol": 19}}, "VASP's_error_in_b_in_HSE06_percent": 2}}, "¹¹⁵In": {"I": "9/2", "γ/2π_MHz/T": 9.386, "Q_barn": 0.77, "natural_abundance_percent": 95.71, "tests_on_radicals": {"with s-like spin": {"all_electron_a_in_HSE06_MHz": 3007, "VASP's_error_percent": {"HSE06": -3, "r²SCAN": 0, "PBEsol": 1}}, "with pure p spin": {"all_electron_a_in_HSE06_MHz": -489, "VASP's_error_percent": {"HSE06": -3, "r²SCAN": 2, "PBEsol": -2}}, "VASP's_error_in_b_in_HSE06_percent": 0}}}, "about_the_shells": "No symmetry was imposed on the runs. The approximate point group has those of the crystal's operations that keep the nearby atoms within 0.07 Å (0.2 Å in a flexible network, if its bonds match), and the main spins and their couplings within 15%, in HSE06 or on a mesh if one was run. Spins and tensors are averaged over it, since the supercell and its k-point often have less symmetry than the defect. Where they split like nuclei by more than that, the group found is too low. A shell is the nuclei of one element that lie about as far from the defect's middle and whose principal values match within about 5% of the largest, by symmetry or by chance. Its values are their mean, and its place, neighbours and axis are those of one of them. Only the defect's own atoms, those with the most spin and the most strongly coupled are given, and none that lies nearly as close to the defect's image in the next cell. The values are for one frozen structure, whose spin can be gathered on fewer atoms than ESR finds. A real centre that hops or tunnels between like distortions shows their average, and one on another of the host's sites may differ.", "approximate_point_group": "C1", "shells": [{"nucleus": "⁶⁹Ga", "count": 1, "role": "the defect's own", "place_Å": "-1.16 -0.05 1.35", "from_the_nearest_atom_with_the_most_spin_Å": 2.08, "neighbours": "6 O at 1.97 to 2.09 Å", "spin_on_each_atom": {"HSE06": -0.008, "DD-PBE0": -0.008, "r²SCAN": -0.008, "PBEsol": -0.006}, "spin_in_its_sphere_in_HSE06": {"s": -0.003, "p": -0.006, "d": -0.001}, "isotropic_a_MHz": {"HSE06": -53.4, "DD-PBE0": -53.1, "r²SCAN": -52.8, "PBEsol": -52.1}, "axial_b_MHz": {"HSE06": 0.73, "DD-PBE0": 0.72, "r²SCAN": 0.76, "PBEsol": 0.38}, "principal_values_in_HSE06_MHz": [-54.7, -53.7, -52.0], "axis_of_b_in_HSE06": "0.68 -0.49 0.55", "quadrupole_coupling_eQVzz/h_MHz": {"HSE06": 13.3, "DD-PBE0": 13.3, "r²SCAN": 12.9, "PBEsol": 13.2}, "η_in_HSE06": 0.27}, {"nucleus": "⁶⁹Ga", "count": 1, "role": "the defect's own", "place_Å": "1.16 0.05 -1.35", "from_the_nearest_atom_with_the_most_spin_Å": 2.75, "neighbours": "5 O at 1.90 to 2.06 Å", "spin_on_each_atom": {"HSE06": -0.006, "DD-PBE0": -0.005, "r²SCAN": -0.006, "PBEsol": -0.003}, "spin_in_its_sphere_in_HSE06": {"s": -0.002, "p": -0.004}, "isotropic_a_MHz": {"HSE06": -38.3, "DD-PBE0": -37.3, "r²SCAN": -34.1, "PBEsol": -20.0}, "axial_b_MHz": {"HSE06": -0.56, "DD-PBE0": -0.57, "r²SCAN": -0.64, "PBEsol": -0.29}, "principal_values_in_HSE06_MHz": [-39.5, -37.8, -37.7], "axis_of_b_in_HSE06": "0.74 0.09 -0.67", "quadrupole_coupling_eQVzz/h_MHz": {"HSE06": 13.6, "DD-PBE0": 13.6, "r²SCAN": 13.2, "PBEsol": 13.1}, "η_in_HSE06": 0.91}, {"nucleus": "¹⁷O", "count": 1, "role": "the one with the most spin in HSE06", "place_Å": "-0.47 -1.59 0.13", "neighbours": "1 Ga at 2.08 Å and 2 In at 2.19 to 2.31 Å", "spin_on_each_atom": {"HSE06": 0.836, "DD-PBE0": 0.828, "r²SCAN": 0.737, "PBEsol": 0.586}, "spin_in_its_sphere_in_HSE06": {"s": 0.012, "p": 0.677}, "isotropic_a_MHz": {"HSE06": -49.1, "DD-PBE0": -47.4, "r²SCAN": -91.3, "PBEsol": -24.7}, "core's_part_of_a_in_HSE06_MHz": 108, "axial_b_MHz": {"HSE06": -125, "DD-PBE0": -124, "r²SCAN": -111, "PBEsol": -86.4}, "principal_values_in_HSE06_MHz": [-298, 75.9, 75.1], "axis_of_b_in_HSE06": "0.57 0.71 -0.41", "quadrupole_coupling_eQVzz/h_MHz": {"HSE06": -13.1, "DD-PBE0": -13.0, "r²SCAN": -11.0, "PBEsol": -7.49}, "η_in_HSE06": 0.14}, {"nucleus": "¹¹⁵In", "count": 1, "place_Å": "-1.15 -2.63 -1.67", "from_the_nearest_atom_with_the_most_spin_Å": 2.19, "neighbours": "6 O at 2.13 to 2.21 Å", "spin_on_each_atom": {"HSE06": -0.009, "DD-PBE0": -0.008, "r²SCAN": -0.009, "PBEsol": -0.007}, "spin_in_its_sphere_in_HSE06": {"s": -0.005, "p": -0.007, "d": -0.001}, "isotropic_a_MHz": {"HSE06": -114, "DD-PBE0": -113, "r²SCAN": -118, "PBEsol": -110}, "axial_b_MHz": {"HSE06": -3.12, "DD-PBE0": -3.12, "r²SCAN": -3.34, "PBEsol": -2.35}, "principal_values_in_HSE06_MHz": [-120, -112, -110], "axis_of_b_in_HSE06": "0.04 0.11 0.99", "quadrupole_coupling_eQVzz/h_MHz": {"HSE06": -93.9, "DD-PBE0": -93.5, "r²SCAN": -86.1, "PBEsol": -86.5}, "η_in_HSE06": 0.25}, {"nucleus": "¹¹⁵In", "count": 1, "place_Å": "1.41 -2.24 1.30", "from_the_nearest_atom_with_the_most_spin_Å": 2.31, "neighbours": "6 O at 2.12 to 2.31 Å", "spin_on_each_atom": {"HSE06": -0.005, "DD-PBE0": -0.005, "r²SCAN": -0.005, "PBEsol": -0.004}, "spin_in_its_sphere_in_HSE06": {"s": -0.002, "p": -0.004, "d": -0.001}, "isotropic_a_MHz": {"HSE06": -47.5, "DD-PBE0": -46.8, "r²SCAN": -48.4, "PBEsol": -54.4}, "axial_b_MHz": {"HSE06": -2.21, "DD-PBE0": -2.18, "r²SCAN": -2.31, "PBEsol": -2.14}, "principal_values_in_HSE06_MHz": [-51.9, -46.2, -44.4], "axis_of_b_in_HSE06": "0.66 -0.21 0.72", "quadrupole_coupling_eQVzz/h_MHz": {"HSE06": 173, "DD-PBE0": 172, "r²SCAN": 156, "PBEsol": 143}, "η_in_HSE06": 0.59}, {"nucleus": "¹⁷O", "count": 1, "place_Å": "-2.05 -3.71 -0.07", "from_the_nearest_atom_with_the_most_spin_Å": 2.65, "neighbours": "4 In at 2.13 to 2.27 Å", "spin_on_each_atom": {"HSE06": 0.076, "DD-PBE0": 0.079, "r²SCAN": 0.11, "PBEsol": 0.134}, "spin_in_its_sphere_in_HSE06": {"s": 0.002, "p": 0.071}, "isotropic_a_MHz": {"HSE06": -11.3, "DD-PBE0": -10.9, "r²SCAN": -16.6, "PBEsol": -6.42}, "core's_part_of_a_in_HSE06_MHz": 11.7, "axial_b_MHz": {"HSE06": -13.8, "DD-PBE0": -14.2, "r²SCAN": -19.0, "PBEsol": -21.6}, "principal_values_in_HSE06_MHz": [-38.8, 2.6, 2.21], "axis_of_b_in_HSE06": "0.62 0.77 0.15", "quadrupole_coupling_eQVzz/h_MHz": {"HSE06": -1.27, "DD-PBE0": -1.28, "r²SCAN": -1.35, "PBEsol": -1.51}, "η_in_HSE06": 0.49}, {"nucleus": "¹¹⁵In", "count": 1, "place_Å": "-3.32 -5.17 -1.27", "from_the_nearest_atom_with_the_most_spin_Å": 4.78, "neighbours": "6 O at 2.13 to 2.27 Å", "spin_on_each_atom": {"HSE06": 0.0, "DD-PBE0": 0.0, "r²SCAN": 0.001, "PBEsol": 0.002}, "spin_in_its_sphere_in_HSE06": {"s": -0.001, "d": 0.002}, "isotropic_a_MHz": {"HSE06": -35.6, "DD-PBE0": -35.9, "r²SCAN": -55.9, "PBEsol": -58.7}, "axial_b_MHz": {"HSE06": 1.5, "DD-PBE0": 1.59, "r²SCAN": 2.13, "PBEsol": 2.94}, "principal_values_in_HSE06_MHz": [-37.2, -37.0, -32.6], "axis_of_b_in_HSE06": "0.62 0.60 0.50", "quadrupole_coupling_eQVzz/h_MHz": {"HSE06": 101, "DD-PBE0": 101, "r²SCAN": 95.5, "PBEsol": 95.4}, "η_in_HSE06": 0.93}, {"nucleus": "¹¹⁵In", "count": 1, "place_Å": "1.41 2.74 1.26", "from_the_nearest_atom_with_the_most_spin_Å": 4.85, "neighbours": "6 O at 2.09 to 2.32 Å", "spin_on_each_atom": {"HSE06": 0.0, "DD-PBE0": 0.0, "r²SCAN": 0.0, "PBEsol": 0.001}, "spin_in_its_sphere_in_HSE06": {"s": -0.001, "d": 0.001}, "isotropic_a_MHz": {"HSE06": -28.0, "DD-PBE0": -28.0, "r²SCAN": -40.1, "PBEsol": -40.4}, "axial_b_MHz": {"HSE06": 1.22, "DD-PBE0": 1.27, "r²SCAN": 1.4, "PBEsol": 1.56}, "principal_values_in_HSE06_MHz": [-29.5, -29.0, -25.6], "axis_of_b_in_HSE06": "0.46 0.80 0.37", "quadrupole_coupling_eQVzz/h_MHz": {"HSE06": -198, "DD-PBE0": -197, "r²SCAN": -188, "PBEsol": -186}, "η_in_HSE06": 0.26}], "agreement_between_methods": {"about": "Each is against HSE06. The overlap is 1 − Σ|s − s′|/Σ(|s| + |s′|) over all atoms, and is 1 where their spins are the same. The counts and the mean are over the shells above that have a principal value of 5 MHz or more in HSE06, and the mean is of the changes' sizes, in the principal value whose axis lies nearest to that of HSE06's largest. DD-PBE0 has nearly HSE06's share of exact exchange in this host, so their agreement is little test.", "DD-PBE0": {"overlap_of_the_atoms'_spins": 0.99, "shells_with_the_same_sign_of_a": "8 of 8", "same_strongest_shell": true, "mean_change_in_the_largest_principal_value_percent": 1}, "r²SCAN": {"overlap_of_the_atoms'_spins": 0.91, "shells_with_the_same_sign_of_a": "8 of 8", "same_strongest_shell": true, "mean_change_in_the_largest_principal_value_percent": 20}, "PBEsol": {"overlap_of_the_atoms'_spins": 0.77, "shells_with_the_same_sign_of_a": "8 of 8", "same_strongest_shell": true, "mean_change_in_the_largest_principal_value_percent": 30}}, "host_crystal": {"space_group": "Ia-3", "primitive_cell_Å": ["5.0785 5.0785 5.0785", "5.0785 -5.0785 -5.0785", "-5.0785 5.0785 -5.0785"], "supercell_matrix": [[-1, 1, 0], [-1, -1, -2], [-1, -2, -1]], "nearest_image_Å": 14.4}, "run_times": ["a rough start in PBEsol or PBEsol+U, an HSE06 relaxation, and the couplings in HSE06 and then in the three other methods, in VASP (160 atoms): 5,327 s on 32 vCPUs (AMD EPYC)."]}